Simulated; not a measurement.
{"material": "amorphous Zn₅₉In₂₃Si₁₈ oxide", "family": "amorphous oxide semiconductors", "design": {"base": "Zn", "second": "Si", "second_percent": 18, "third": "In", "third_percent": 23, "fourth": null, "fourth_percent": 0}, "nominal_atomic_percent": {"In": 10.02, "O": 56.43, "Si": 7.84, "Zn": 25.71}, "method": "The learned potential PET-MAD-S 1.6 cooled 6 melts of about 101 atoms (starting temperature 2800 to 3400 K) at 61 to 74 K/ps, with its pressure corrected to DFT's, to 45% of their starting temperature, and then to 300 K in a few ps. r²SCAN+rVV10 then relaxed each glass's atoms and volume at 0 K. Springs kept the hot anions from pairing. So fast a quench leaves more disorder than a real glass has, and the composition may really crystallise or unmix. VASP then calculated the cells in r²SCAN+rVV10 at one k-point, without spin. A cell counts as relaxed if no force is over 0.15 eV/Å. A learned potential proposes how the ions follow a strain or a field, and directions in which it slides are pinned. That can leave one cell's modulus a fifth too high. The moduli are Voigt's averages, an upper bound. Neighbours are counted within 1.32 times the cation's usual distance to its three nearest anions, and their means are over the cations. The mean bond length averages each kind of bond's median. The formation energy is from the elements' crystals and molecules, whose runs had their own cutoff and k-meshes, with no correction. The electrons' responses are plain r²SCAN's. ε∞ is from our DFT code, by perturbation theory on a 3×3×3 mesh, with the cells as VASP had relaxed them. The ions' part of κ is VASP's, with Born charges from a finite field at one k-point. The spectrum is VASP's, of independent electrons on a 3×3×3 mesh, with the empty bands raised by HSE06's shift. Tauc's line is fitted where α is 30,000 to 200,000 per cm, and no gap is given where it ends well below the cells' lowest transitions. The index is at 633 nm, from our DFT code's ε∞, with that spectrum's dispersion.", "check_against_measurements": {"summary": "Against measurements on dense films and bulk glasses of oxides and oxynitrides, this method's mean error, and its root-mean-square error in a change, were: density 1% low and 5% (45 cases); Young's modulus 18% low and 21% (29 cases); index 1% high and 3% (34 cases); dielectric constant κ 3% low and 37% (76 cases); Tauc gap 13% low and 23% (31 cases, and 1 with no value). Over amorphous materials of all sorts, they were 1% high and 2% for 50 bond lengths, and 1% high and 13% for 53 coordination numbers. No formation energy or thermal conductivity was compared. Those cases had ε∞ from VASP's finite field at one k-point, so the index and κ with our DFT code's ε∞ haven't been compared with measurements.", "properties": {"density": {"bar": "met", "least_change_taken_as_resolved": "12%"}, "Young's modulus": {"bar": "missed, with an error in a change of 21% (23% among films), against a bar of 11% and 64% for predicting no change", "least_change_taken_as_resolved": "26%"}, "refractive index": {"bar": "missed, with an error in a change of 4.1% among films, against a bar of 3.5% and 19% for predicting no change", "least_change_taken_as_resolved": "7%"}, "dielectric constant κ": {"bar": "missed, with an error in a change of 37% (45% among films), against a bar of 15% and 90% for predicting no change", "least_change_taken_as_resolved": "57%"}, "mean bond length": {"bar": "missed, with an error in a change of 2.7% among films, against a bar of 2% and 22% for predicting no change", "least_change_taken_as_resolved": "4%"}, "mean coordination number": {"bar": "missed, with an error in a change of 13% (15% among films), against a bar of 10% and 69% for predicting no change", "least_change_taken_as_resolved": "17%"}}}, "density_g_per_cm3": {"mean": 5.307, "standard_error": 0.033, "cells": 6}, "youngs_modulus_gpa": {"mean": 95.046, "standard_error": 2.437, "cells": 6}, "refractive_index": {"mean": 1.962, "standard_error": 0.007, "cells": 4}, "static_dielectric_constant": {"mean": 11.733, "standard_error": 0.304, "cells": 4}, "mean_coordination": {"mean": 4.527, "standard_error": 0.029, "cells": 6}, "mean_bond_length_angstrom": {"mean": 1.982, "standard_error": 0.002, "cells": 6}, "formation_energy_ev_per_atom": {"mean": -1.94, "standard_error": 0.004, "cells": 6}, "reuss_lower_bound_on_youngs_modulus_gpa": 91.1, "neighbours": {"In": {"O": {"number": 5.5, "median_distance_angstrom": 2.147}}, "O": {"In": {"number": 0.965, "median_distance_angstrom": 2.147}, "Si": {"number": 0.561, "median_distance_angstrom": 1.633}, "Zn": {"number": 1.968, "median_distance_angstrom": 2.0}}, "Si": {"O": {"number": 4.0, "median_distance_angstrom": 1.633}}, "Zn": {"O": {"number": 4.314, "median_distance_angstrom": 2.0}}}, "notes_on_the_results": {"remarks": ["HSE06's highest filled and lowest empty levels at Γ, which may be a defect's, lie 3.01, 2.93, 2.76, 2.88 eV apart in the cells. It puts the six levels on each side of the gap 1.25 eV further apart, on average, than r²SCAN does.", "No Tauc gap is given, since the fitted line ends below the cells' lowest transitions.", "The cells' own indices are 1.966, 1.967, 1.942, 1.971, and those cells' mean density is 5.284 g/cm³."]}, "run_times": ["r²SCAN response to a field in our DFT code, 4 runs (101 atoms): 25 to 28 s each on one H100."]}